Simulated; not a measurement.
{"property": "binding of a point defect to a dislocation", "host": "GaP", "host_structure": "zinc-blende", "dislocation": "perfect 60° dislocation", "burgers_vector": "1/2⟨110⟩, 3.86 Å long", "line": "⟨110⟩", "glide_plane": "{111}", "core": "P core", "form": "glide set, with a 5/7 ring and a single period (rings as seen along the line)", "defect": "Ga in place of P", "series": ["Substitutes for P, and its vacancy, at the perfect 60° dislocation (P core) in GaP, by defect", "Ga in place of P at the dislocations of GaP, by dislocation"], "definition": "The defect's energy in the perfect crystal less that at its best place found at the core, each over the same cell without it, so that a positive value means attraction. The defect is defined by the atoms added and removed, and may take any shape. The main value has the Fermi level at the middle of each method's own gap, and on each side the charge that HSE06 makes stable there, among those found. The cores' own bands keep their filling.", "cell": "A periodic cell of 576 atoms, 15.4 Å long along the line, has two straight dislocations of opposite sign. Each lies 19 Å from the nearest other, and the cell was strained to cancel its mean stress, except along the line. They were begun undissociated, and the cell is too small for widely split partials. The two cores are chemically unlike, and can carry opposite charges, which shifts each one's electrostatic potential. One dislocation takes the defect.", "method": "Plane-wave PAW DFT in our DFT code, at 0 K, with no vibrations or spin–orbit coupling. Every run has a cutoff of 330 eV (the middle of its fade, and below the program's default for many elements) and Gaussian smearing of 0.01 eV. r²SCAN relaxed the structures, at its own lattice. The values in HSE06 and a dielectric-dependent r²SCAN hybrid (10.7% exact exchange, which is 1/ε∞ in r²SCAN) are single points on those. Each supercell's energy follows our DFT code's search for lower electronic states, magnetic ones included. The reference is a perfect supercell of 576 atoms with the same length along the line. Forces are under 0.02 eV/Å, at the k-point (¼, ¼, ¼). Charged cells have Kumagai and Oba's correction, with r²SCAN's static permittivity (a mean of 11.4), and the two cells are aligned by the potential at the atoms farthest from the cores. A charge counts only where our own test finds its carriers bound to the defect, and not spread through the cell or along a core. A carrier that only a hybrid's own relaxation would trap is missed.", "search": "At the core the learned potential PET-MAD made 57 relaxations, from unlike sites and from random leaps. At each charge of the main search another learned potential relaxed 37 starts. DFT relaxed 28 structures: the lowest of those and some sites picked for their strain or bonding, and at other charges its own lowest and some with a bond opened. The perfect crystal was searched likewise, with 15 in DFT.", "known_errors": "This kind of calculation missed its small check against measurements. In Si, r²SCAN binds neutral O 44% and neutral B 90% more strongly than measured, and neutral Au 53% more weakly, though measurements average over sites. A weaker check of sites, mostly against images of nitride alloys, passed with 9 of 10: in eight cases in GaN, AlN and diamond (four from one experiment) r²SCAN puts the solute on the observed side of the core, as its size alone would, and in GaN it picks the dislocation that gathers more Al, but not the one that gathers more Mg. Binding energies in other hosts, and the charge levels, are unchecked. In 15 repeats, a cell with 1.8 times the atoms changed r²SCAN's binding by 0.025 eV (3%) on average, and by up to 0.08 eV (20%) for a charged dopant in GaAs. In 5, a longer line changed it by 0.016 eV (1%) on average. In 29 random cases, two searches from different seeds, one twice as wide and neither with exchanges of atoms, gave main values within 0.05 eV in 25. For a vacancy and an interstitial in SiC they differed by 0.6 and 0.7 eV (19 and 66%). In 6 cases the energy at some charge differed by over 0.1 eV, so the other charges and the levels are less sure. On 67 bindings in 14 semiconductors, r²SCAN in VASP differed by 0.024 eV (2%) on average, and at most by 0.18 eV (43%), for Cu in InP. That leaves out five in which VASP ended in another spin state, and those in which it gave no value. In 58 tests of r²SCAN, PBEsol and RPBE on small cells, these settings gave forces within 0.5% of those at 600 eV with the default cores.", "charge": {"at_the_core": 0, "in_the_perfect_crystal": -1}, "binding_energy_eV": {"r²SCAN": 2.22, "HSE06": 2.46, "dielectric-dependent r²SCAN hybrid": 2.35}, "agreement": "All find attraction. They span 0.24 eV, or 10% of their mean size.", "second_code": {"about": "r²SCAN single points on the same structures and k-points, in VASP at 520 eV with its own PAW files and from the same starting moments, with the charge 0 on both sides.", "binding_eV": {"VASP": 2.67, "our DFT code": 2.67}}, "by_charge": {"+2": {"r²SCAN at the core": "2 P + 1 Ga at 2.27–2.43 Å, 0.0 μB", "r²SCAN in the perfect crystal": "4 Ga at 2.39–2.72 Å, 0.0 μB, and metastable, as freeing carriers to a band gains 0.25 eV"}, "+1": {"r²SCAN at the core": "2 P + 2 Ga at 2.27–2.66 Å, 1.0 μB", "r²SCAN in the perfect crystal": "4 Ga at 2.51–2.52 Å, 3.0 μB", "binding_eV": {"r²SCAN": 3.14, "HSE06": 3.36}}, "0": {"r²SCAN at the core": "2 P + 2 Ga at 2.27–2.56 Å, 0.0 μB", "r²SCAN in the perfect crystal": "4 Ga at 2.35–2.57 Å, 0.0 μB", "binding_eV": {"r²SCAN": 2.67, "HSE06": 2.84}}, "−1": {"r²SCAN at the core": "not calculated", "r²SCAN in the perfect crystal": "4 Ga at 2.36–2.50 Å, 1.0 μB"}, "−2": {"r²SCAN at the core": "leaves electrons in a band", "r²SCAN in the perfect crystal": "4 Ga at 2.33–2.34 Å, 0.0 μB"}}, "charge_levels": {"about": "Transitions between the charges that count, in eV above the perfect crystal's valence edge, so with no shallow, hydrogen-like ones. HSE06 has only the charges that r²SCAN makes stable, or nearly so, in or near its gap, at the core or in the crystal. The core's are given only within the window in which the clean core stays neutral, as judged by the clean array's bands and by opening or forming a bond to trap two carriers, with like trials of one. Here it's narrowed by a deeper trap, which separate runs found by relaxing a guest's charged form without the guest.", "r²SCAN": {"crystal's_gap": 1.85, "in_the_perfect_crystal": {"+1/0": 0.35, "0/−1": 0.47, "−1/−2": 0.95}, "window": [0.46, 1.11], "at_the_core": {"+1/0": 0.81}, "binding_eV_with_the_Fermi_level_at_the_window's_ends": [3.03, 1.87]}, "HSE06": {"crystal's_gap": 2.23, "in_the_perfect_crystal": {"+1/0": 0.59, "0/−1": 0.73, "−1/−2": 1.22}, "window": [0.76, 1.51], "at_the_core": {"+2/+1": 0.82, "+1/0": 1.11}, "binding_eV_with_the_Fermi_level_at_the_window's_ends": [3.22, 1.78]}}, "by_place": {"about": "r²SCAN's binding at each unlike place that it relaxed, with the charge 0 there and in the perfect crystal.", "columns": ["x from the core's middle (Å)", "y", "the clean site's volume (% over the crystal's)", "nearest atoms", "binding (eV)"], "rows": [[0.8, -0.4, 6.5, "2 P + 2 Ga at 2.27–2.56 Å", 2.67], [0.9, -0.4, 6.5, "2 Ga + 2 P at 2.33–2.53 Å", 2.57], [-0.6, -0.4, -6.0, "2 P + 2 Ga at 2.30–2.44 Å", 2.2], [-1.2, 3.0, 9.1, "4 Ga at 2.40–2.63 Å", 1.0], [-0.7, -3.5, -7.8, "4 Ga at 2.33–2.50 Å", 0.84], [10.0, 9.4, 0.2, "4 Ga at 2.38–2.49 Å", 0.11, "between the dislocations"]]}, "structures_in_r²SCAN": {"about": "Of the main states. Atoms are given in Å from the guest, with z along the line, and at the core y normal to {111}. The crystal's nearest neighbours are 2.36 Å apart. A Löwdin charge depends on its basis, and suits only a comparison of the two places.", "clean_core": {"period_ang": 3.86, "in_7.71_ang_of_line": {"rings_of_3_4_5_or_7_atoms": {"5": 2, "7": 6}, "atoms_without_their_four_usual_neighbours": {"P bonded to 2 Ga and 1 P": 2, "P bonded to 3 Ga and 1 P": 2}}, "shortest_and_longest_bonds_ang": {"Ga–P": [2.29, 2.52], "P–P": [2.21, 2.21]}, "least_and_greatest_bond_angle_deg": [85, 137]}, "at_the_core": {"ang_from_the_core's_middle": 0.9, "side": "level with its middle", "clean_site's_Voronoi_volume_percent_over_the_crystal's": 6.5, "clean_site's_neighbours": {"Ga": 2, "P": 1}, "electron's_potential_energy_at_the_clean_site_over_the_far_atoms'_eV": 0.43, "nearest_atoms": "2 P + 2 Ga at 2.27–2.56 Å", "ang_off_its_site": 1.24, "host_atoms_that_moved_over_0.3_bonds": 0, "Lowdin_charge_e": -0.07, "moment_added_to_the_cell_muB": 0.0, "atoms": ["Ga 0.00 0.00 0.00", "P -2.26 0.08 0.06", "Ga 1.97 1.16 0.54", "Ga 0.48 -2.11 1.18", "P 0.05 -0.06 -2.56", "Ga -2.64 -2.22 -0.20", "P 3.23 0.30 -1.28", "Ga 0.54 -2.34 -2.55", "P 1.62 -3.08 -0.65", "Ga -2.84 1.11 2.04", "Ga -3.03 1.10 -1.84", "P -1.60 -3.07 1.65", "P 1.53 3.51 0.36", "Ga 1.99 1.02 -3.27", "P 3.16 0.29 2.50", "P -1.92 0.05 -3.62", "P -1.61 -3.10 -2.15"]}, "in_the_perfect_crystal": {"nearest_atoms": "4 Ga at 2.36–2.50 Å", "ang_off_its_site": 0.07, "host_atoms_that_moved_over_0.3_bonds": 0, "Lowdin_charge_e": -0.25, "moment_added_to_the_cell_muB": 1.0, "guest's_Hirshfeld_moment_muB": 0.23, "charge_correction_eV": 0.07, "atoms": ["Ga 0.00 0.00 0.00", "Ga 2.20 0.84 -0.11", "Ga -0.07 -2.36 -0.12", "Ga -1.20 0.85 1.85", "Ga -1.19 0.83 -2.04", "P 1.06 -3.14 1.84", "P -0.06 0.04 3.79", "P 3.32 0.04 1.85", "P 2.24 3.21 -0.05", "P 3.36 0.03 -2.00", "P -0.02 0.01 -3.91", "P -2.28 -3.18 -0.06", "P 1.09 -3.18 -2.01", "P -3.42 0.03 1.91", "P -1.17 3.21 1.91", "P -1.14 3.19 -1.97", "P -3.40 0.01 -1.97"]}}, "run_times": ["r²SCAN relaxation of the host alone in the dipole's cell, with a search for lower electronic states, in our DFT code (576 atoms): 45 s on one H100.", "a search of a defect's sites and shapes, with the learned potential PET-MAD, 2 runs (576 atoms): 183 to 638 s each on 16 vCPUs (AMD EPYC 9755, Intel Xeon).", "r²SCAN relaxation of the defect in the dipole's cell, with a search for lower electronic states, in our DFT code, 28 runs (576 atoms): 42 to 212 s each on one H100.", "relaxations with a learned potential, and not DFT, 9 runs (576 atoms): 6 to 9 s each on one shared H100.", "r²SCAN relaxation of the host after the guest has left, in the dipole's cell, with a search for lower electronic states, in our DFT code, 8 runs (576 atoms): 44 to 75 s each on one H100.", "HSE06 single point of the defect in the dipole's cell, with a search for lower electronic states, in our DFT code, 3 runs (576 atoms): 86 to 102 s each on one H100.", "HSE06 single point of the host alone in the dipole's cell, with a search for lower electronic states, in our DFT code (576 atoms): 85 s on one H100.", "r²SCAN relaxation of carriers that the clean core traps, in the dipole's cell, with a search for lower electronic states, in our DFT code, 8 runs (576 atoms): 46 to 149 s each on one H100.", "HSE06 single point of carriers that the clean core traps, in the dipole's cell, with a search for lower electronic states, in our DFT code, 2 runs (576 atoms): 87 to 97 s each on one H100.", "dielectric-dependent r²SCAN hybrid single point of the defect in the dipole's cell, with a search for lower electronic states, in our DFT code (576 atoms): 122 s on one H100.", "dielectric-dependent r²SCAN hybrid single point of the host alone in the dipole's cell, with a search for lower electronic states, in our DFT code (576 atoms): 116 s on one H100.", "r²SCAN relaxation of the host alone in the perfect supercell, with a search for lower electronic states, in our DFT code (576 atoms): 35 s on one H200.", "r²SCAN relaxation of the defect in the perfect supercell, with a search for lower electronic states, in our DFT code, 15 runs (576 atoms): 43 to 375 s each on one H100.", "HSE06 single point of the defect in the perfect supercell, with a search for lower electronic states, in our DFT code, 5 runs (576 atoms): 95 to 954 s each on one H100.", "HSE06 single point of the host alone in the perfect supercell, with a search for lower electronic states, in our DFT code (576 atoms): 79 s on one H200.", "dielectric-dependent r²SCAN hybrid single point of the defect in the perfect supercell, with a search for lower electronic states, in our DFT code (576 atoms): 128 s on one H100.", "dielectric-dependent r²SCAN hybrid single point of the host alone in the perfect supercell, with a search for lower electronic states, in our DFT code (576 atoms): 112 s on one H200."]}